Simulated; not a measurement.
{"formula": "Ga6Al", "space_group": "P4/nbm", "property": "orbital make-up of the electronic states", "method": {"name": "r²SCAN, with Löwdin's projections of the states", "program": "our DFT code", "known_error": "In our tests on 61 crystals, our DFT code and VASP agreed within 0.05 eV on a centre and 1 point on a share nine times in ten, but another choice of orbitals often changes a share by 10 to 60% of itself, and typically moves a centre by 0.1 eV, or by 0.3 for an early metal's d and 0.7 for a metal's p."}, "notes": ["Our DFT code projects the states on free atoms' orbitals, made orthogonal by Löwdin's method, and our own script averages over energy, so counts and shares are approximate.", "A shell's centre is the mean energy of the middle 80% of its filled states, over all its element's atoms, and its marks are the means around their 10% and 90% points. Its count includes its share of the bonds, so a formally empty shell has one too.", "Energies are from the Fermi level, and states are counted down to −17 eV. A shell may have gaps between its marks, so its centre is a mean and needn't be a level. Weight in a distant band can pull a mark far out, and the centre too.", "Densities of states are of both spins, and are converged to about 5%, except beside narrow peaks and in dips. Those at the Fermi level are averaged over about 0.1 eV, so beside a steep edge they take in its tail.", "The rest of the states lies in shells that aren't named, such as most elements' outer s, or in no orbital, as between the atoms."], "caution": "The crystal's structure or ground state is in some doubt; see the notes after the results.", "values": {"filled_shells": {"Ga 4s": {"electrons_per_atom": 1.1, "centre_eV": -6.05, "lower_mark_eV": -10.2, "upper_mark_eV": -1.5}, "Ga 4p": {"electrons_per_atom": 2.0, "centre_eV": -4.0, "lower_mark_eV": -9.0, "upper_mark_eV": -0.7}, "Al 3p": {"electrons_per_atom": 1.5, "centre_eV": -4.04, "lower_mark_eV": -9.3, "upper_mark_eV": -0.7}}, "states_at_the_fermi_level_per_eV_per_atom": 0.41, "mean_states_per_eV_per_atom_in_ranges_from_the_fermi_level": {"−1.5 to 0 eV": 0.36, "−0.3 to 0 eV": 0.37, "0 to 0.3 eV": 0.38, "0 to 1.5 eV": 0.39}, "shares_at_the_fermi_level_percent": {"Ga 4p": 64, "Ga 4s": 19, "Al 3p": 9, "the rest": 8}, "states_at_the_fermi_level_per_eV_per_atom_of_its_element": {"Ga 4s": 0.089, "Ga 4p": 0.31, "Al 3p": 0.27}}, "structure": {"origin_choice": 2, "cell": {"a": 6.248, "c": 6.797}, "sites": [["Ga", "4g", 0.25, 0.25, 0.179], ["Ga", "8m", 0.0902, 0.9098, 0.3464], ["Al", "2c", 0.75, 0.25, 0]], "relaxed_in": "r²SCAN", "starting_structure": "a calculated one from the Alexandria database"}, "ground_state": {"method": "r²SCAN", "program": "our DFT code", "energy_above_hull_meV_per_atom": 148, "magnetic_order": "none"}, "notes_on_the_results": {"notes": ["Within 1.5 eV of the Fermi level the density of states, per eV and atom and averaged over about 0.1 eV, is highest (0.44) at −1.30 eV. Within 1.5 eV of the Fermi level it is lowest (0.31) at −0.30 eV.", "The remaining notes are on the crystal's structure and ground state.", "The crystal's relaxation moved far from the starting structure."]}, "run_times": {"this_property": ["Our DFT code, r²SCAN single point with density of states (14 atoms, 6×6×6 k-mesh, 1,210-point k-mesh for the density of states): 20 s on 16 vCPUs (Intel Xeon)."]}}